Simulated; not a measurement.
{"formula": "NiO2", "space_group": "R-3m", "property": "spin–orbit splittings at the band edges", "method": {"name": "r²SCAN with spin–orbit coupling", "program": "dft", "known_error": "In our tests on 11 semiconductors with no atom heavier than tellurium, r²SCAN's split-off energies were typically 5% under the measured ones (in Carrier and Wei, arXiv:cond-mat/0403409), while its gaps are usually too narrow, and its spin splittings have had only one test against measurement (Sakano et al., arXiv:1205.3005)."}, "notes": ["The bands, and so the gap, were made self-consistent with spin–orbit coupling, with no atom moved.", "The crystal has an inversion, which with time reversal keeps every level twofold, so no band's spins are split.", "Coordinates of k are in the reciprocal axes of the conventional cell.", "The remaining notes are on the crystal's structure and ground state.", "In a compound of low-spin Fe, Co or Ni without moments, the gap in r²SCAN+U+rVV10 can be too wide as well as too narrow."], "structure": {"cell": {"a": 2.764, "c": 14.424}, "sites": [["Ni", "3a", 0, 0, 0], ["O", "6c", 0, 0, 0.399]], "relaxed_in": "r²SCAN+U+rVV10 (U = 2.4 eV on Ni)", "starting_structure": "a calculated one from the Alexandria database"}, "values": {"r²SCAN_gap_without_the_coupling_eV": 1.48, "r²SCAN_gap_with_the_coupling_eV": 1.48, "valence_top_at": "near k = (0.08, 0.06, 1.46)", "conduction_bottom_at": "near k = (0, 0.27, 0.92)", "valence_spin_splitting_meV": 0, "valence_spin_splitting_coefficient_α_eV_Å": 0, "conduction_spin_splitting_meV": 0, "conduction_spin_splitting_coefficient_α_eV_Å": 0}, "ground_state": {"method": "r²SCAN+U+rVV10", "program": "dft", "energy_above_hull_meV_per_atom": 173, "magnetic_order": "none"}, "notes_on_the_results": {"notes": ["Without the coupling, neither edge is a threefold level that lies clear of the other bands, so no split-off energy is given.", "The remaining notes are on the crystal's structure and ground state.", "Another structure of this formula, one from the Materials Project in space group R-3m too but with its atoms arranged differently, lies 17 meV per atom below the crystal."]}, "run_times": {"this_property": ["r²SCAN single point, 2 runs (3 atoms): 5 s (256 k-points) and 5 s (1,323 k-points) on 4 vCPUs (AMD EPYC).", "r²SCAN single point with band energies, 3 runs (3 atoms, 256 k-points): from 4 s (bands at 50 k-points) to 6 s (bands at 182 k-points) on 4 vCPUs (AMD EPYC), summing to 15 s.", "r²SCAN+SOC single point with band energies (3 atoms, 256 k-points, with a search for the band edges over many further k-points): 7 s on 4 vCPUs (AMD EPYC).", "Together these used 2.1 vCPU-minutes."]}}